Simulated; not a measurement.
{"formula": "Ag3CuF8", "space_group": "C222", "property": "lattice thermal conductivity", "of": {"temperature_K": 300}, "method": {"name": "the phonons' Boltzmann equation by relaxation times, with three-phonon and isotope scattering but none by electrons or spins, and wave-like tunnelling between branches, on forces from r²SCAN", "program": "The DFT code and phono3py 4.13, with our own scripts for the force constants", "known_error": "In our tests near 300 K, some in PBEsol, crystals that were too anharmonic for this method or had imaginary modes came out at 0.3 to 4 times the measured value."}, "notes": ["Ag and Cu are ordered here on sites with like surroundings, over which a real sample may mix them at random. The conductivity is the ordered model's. Scattering by disorder is left out, so the disordered alloy's may be several times lower, above all where it mixes unlike masses.", "An element's sites are numbered in the order in which the structure lists them.", "The supercells' electrons are smeared by 0.2 eV, which weakens any anomaly that comes from the Fermi surface.", "Wavevectors q are in the reciprocal axes of the conventional cell. After ≡ comes the shortest equivalent one.", "The remaining notes are on the crystal's structure and ground state.", "Without a U, r²SCAN can turn an insulating oxide or halide with moments into a metal.", "r²SCAN can give a metal moments that are too large, or that the real one lacks, and can choose the wrong order."], "caution": "Some of these results are doubtful; see the notes after them.", "structure": {"cell": {"a": 5.535, "b": 11.274, "c": 6.088}, "sites": [["Ag", "2a", 0, 0, 0], ["Ag", "4k", 0.25, 0.25, 0.7459], ["Cu", "2d", 0, 0, 0.5], ["F", "4g", 0, 0.2208, 0], ["F", "4h", 0, 0.1889, 0.5], ["F", "8l", 0.235, 0.0093, 0.7276]], "relaxed_in": "r²SCAN", "starting_structure": "a calculated one from the Alexandria database"}, "values": {"conductivity_W_per_m_K": null}, "ground_state": {"method": "r²SCAN", "program": "dft", "energy_above_hull_meV_per_atom": 90, "magnetic_order": "antiferromagnetic"}, "notes_on_the_results": {"notes": ["The conductivity isn't settled, since the fitted force constants give imaginary phonons, among them one of 7i cm⁻¹ at the zone-boundary point q = (1, 0, 0) ≡ (0, 1, 0) (in the Brillouin zone of C222), moving the atoms mostly along a, with 72% of its kinetic energy on Ag (72% on Ag2) and 28% on F (13% on F1), which may be the fit's error or a real instability.", "With the imaginary modes simply left out, phono3py gives 1.9 W/(m K) at 300 K, as a mean over directions, with principal values from 0.77 to 3.4. That is by relaxation times and tunnelling, and without four-phonon scattering. It may be far off, and counts as no value. In our test in DFT, five real crystals with modes of up to 110i cm⁻¹ came out at 0.3 to 1.9 times their measured conductivities.", "The forces are those of the antiferromagnetic state that was calculated, at 0 K. Its spins then have less symmetry than the crystal, so the fit averages the force constants over their domains, and misses the harmonic forces by 3.5%. Heat that the spins carry is left out, and so is their scattering of phonons. That scattering would lower the lattice's part, above all where the spins are disordered. In r²SCAN the crystal has no gap, or one of under 0.1 eV. Heat that electrons carry, which is most of a good metal's, is left out, and so is their scattering of phonons. In our test, InAs, InSb and black phosphorus, whose calculated gaps are under 0.1 eV, came within 13% of their measured conductivities. Cu, TiC and θ-TaN came within 15% of the lattice's part in published calculations that have that scattering, but W was 4 times as high. Al was about 2 to 3.5 times as high as published even without it. TiN, HfN, TaC and NbC, which were checked for their high values, were 4 to 9 times as high as published lattice parts.", "Its harmonic spectrum, by frozen waves, leaves it unsettled whether any mode is imaginary. The lowest came out at 10i cm⁻¹ at the zone-boundary point q = (1, 0, 0) ≡ (0, 1, 0).", "The remaining notes are on the crystal's structure and ground state.", "The crystal lies 90 meV per atom above another structure of this formula, one built by analogy with a form of CeAg₃F₈, in space group R-3m.", "In its magnetic order, a distortion strains the crystal by up to 0.8% and shifts atoms by up to 0.03 Å, which is averaged out in the structure that is given."]}, "run_times": {"this_property": ["Drawing of randomly displaced supercells: 2 s on 4 vCPUs (AMD EPYC).", "r²SCAN single point, 62 runs (spin-polarised): from 43 s (72 atoms, 16 k-points) to 17 min (120 atoms, 36 k-points) on 16 vCPUs, summing to 4.6 h.", "phono3py, harmonic phonons, after a fit of force constants to given forces (12 atoms, 810 q-points): 52 s on 16 vCPUs (AMD EPYC).", "phono3py, phonon Boltzmann transport by relaxation times with three-phonon scattering, after a fit of force constants to given forces (12 atoms, 810 q-points): 3.1 min on 16 vCPUs (AMD EPYC).", "Together these used 75 vCPU-hours."]}}